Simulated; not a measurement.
{"formula": "Ca3Fe6Sn2O16", "space_group": "Pm", "property": "orbital make-up of the electronic states", "method": {"name": "r²SCAN+U (U = 2.5 eV on Fe), with Löwdin's projections of the states", "program": "our DFT code", "known_error": "In our tests on eleven compounds of Cr to Ni, VASP's U, which acts on other orbitals than our DFT code's, gave the d states 1 to 9 points more of the valence edge, in one made the lowest empty state another band's, and moved the d states' centre up by up to 0.4 eV and the anion's p down by up to 0.6 in the five where those were compared, while another choice of orbitals often changes a share by 10 to 60% of itself."}, "notes": ["Our DFT code projects the states on free atoms' orbitals, made orthogonal by Löwdin's method, and our own script averages over energy, so counts and shares are approximate.", "A shell's centre is the mean energy of the middle 80% of its filled states, over all its element's atoms, and its marks are the means around their 10% and 90% points. Its count includes its share of the bonds, so a formally empty shell has one too.", "What a shell has below the lowest energy that is counted, as in the 2s bands of N, O and F, is left out, so its count can be short.", "Energies are from the valence-band top, and states are counted down to −12 eV, or −17 for Sn 5s. A shell may have gaps between its marks, so its centre is a mean and needn't be a level. Weight in a distant band can pull a mark far out, and the centre too.", "The U lowers the filled states of the shell that it acts on and raises the empty ones, so these figures depend on its size.", "The shares of the highest filled and the lowest empty state are means over any states that are degenerate with them. Those within 0.3 eV can differ, since a flatter band nearby can outweigh that state.", "The rest of the states lies in shells that aren't named, such as most elements' outer s, or in no orbital, as between the atoms. Most metals' empty p shells aren't projected on, so their neighbours' counts and shares take in part of that weight.", "The empty d shell of Ca is projected on for the shares, and not for the counts.", "The d shell of Ca is wide enough to take in part of the neighbours' states, so its weight in the filled states can be too high.", "These states are calculated without spin–orbit coupling, which would split Sn 5p.", "The remaining notes are on the crystal's structure and ground state.", "In our tests on oxides, the gap in r²SCAN with a U missed measured ones by 0.5 eV on average, and was about as often too wide as too narrow.", "r²SCAN+U can choose the wrong magnetic order, or give one to a crystal that really has none."], "values": {"filled_shells": {"Fe 3d": {"electrons_per_atom": 5.7, "centre_eV": -6.09, "lower_mark_eV": -7.4, "upper_mark_eV": -2.3}, "Sn 5s": {"electrons_per_atom": 0.6, "centre_eV": -7.38, "lower_mark_eV": -8.1, "upper_mark_eV": -5.4}, "Sn 5p": {"electrons_per_atom": 0.9, "centre_eV": -4.84, "lower_mark_eV": -6.6, "upper_mark_eV": -3.0}, "O 2p": {"electrons_per_atom": 5.2, "centre_eV": -3.15, "lower_mark_eV": -6.0, "upper_mark_eV": -1.2}}, "shares_within_0.3_eV_of_the_valence_band_top_percent": {"O 2p": 77, "Fe 3d": 20, "the rest": 2}, "shares_within_0.3_eV_of_the_conduction_band_bottom_percent": {"Fe 3d": 90, "O 2p": 5, "Ca 3d": 2, "the rest": 2}, "shares_of_the_highest_filled_state_percent": {"O 2p": 78, "Fe 3d": 20, "the rest": 1}, "shares_of_the_lowest_empty_state_percent": {"Fe 3d": 90, "O 2p": 4, "Ca 3d": 3, "the rest": 3}}, "structure": {"cell": {"a": 9.263, "b": 3.077, "c": 10.834, "beta": 90.41}, "sites": [["Ca", "1a", 0, 0, 0], ["Ca", "1a", 0.4966, 0, 0.8161], ["Ca", "1b", 0.5069, 0.5, 0.3109], ["Fe", "1a", 0.3171, 0, 0.0444], ["Fe", "1a", 0.8176, 0, 0.7702], ["Fe", "1b", 0.1576, 0.5, 0.7624], ["Fe", "1b", 0.1839, 0.5, 0.2657], ["Fe", "1b", 0.6661, 0.5, 0.0474], ["Fe", "1b", 0.6969, 0.5, 0.5532], ["Sn", "1a", 0.3267, 0, 0.5524], ["Sn", "1a", 0.8391, 0, 0.267], ["O", "1a", 0.0527, 0, 0.2945], ["O", "1a", 0.1387, 0, 0.6463], ["O", "1a", 0.2293, 0, 0.8769], ["O", "1a", 0.3358, 0, 0.2287], ["O", "1a", 0.5417, 0, 0.4912], ["O", "1a", 0.6356, 0, 0.1822], ["O", "1a", 0.728, 0, 0.9443], ["O", "1a", 0.8161, 0, 0.5941], ["O", "1b", 0.172, 0.5, 0.0807], ["O", "1b", 0.2853, 0.5, 0.4332], ["O", "1b", 0.3757, 0.5, 0.6804], ["O", "1b", 0.4609, 0.5, 0.9954], ["O", "1b", 0.6669, 0.5, 0.7401], ["O", "1b", 0.7678, 0.5, 0.3732], ["O", "1b", 0.8703, 0.5, 0.1334], ["O", "1b", 0.9567, 0.5, 0.8283]], "relaxed_in": "r²SCAN+U (U = 2.5 eV on Fe)", "starting_structure": "a calculated one from the Materials Project"}, "ground_state": {"method": "r²SCAN+U", "program": "our DFT code", "energy_above_hull_meV_per_atom": 68, "magnetic_order": "ferrimagnetic"}, "run_times": {"this_property": ["Our DFT code, r²SCAN+U single point with density of states, 2 runs (27 atoms, 72 k-points, 540-point k-mesh for the density of states, spin-polarised): 4.1 to 4.2 min each on 16 vCPUs (AMD EPYC).", "Of these, the runs added for the analysis of the shells (methods run: r²SCAN+U) used 65 vCPU-minutes.", "Of these, the runs added for the analysis of the band edges (methods run: r²SCAN+U) used 67 vCPU-minutes.", "A calculation may also rest on runs that weren't added for it."]}}